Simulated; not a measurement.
{"formula": "RbGeAt3", "space_group": "P2_1/m", "property": "electric field gradients and quadrupole couplings", "method": {"name": "r²SCAN+rVV10", "program": "dft", "known_error": "In our tests on 74 crystals, 83 quadrupole couplings of various elements lay typically 10% from the measured ones, and within 25% four times in five, though small ones can be far off."}, "notes": ["The gradients are for atoms at rest. Vzz is the tensor's principal value of largest size. A coupling is the size of eQVzz/h, for the isotope's tabulated quadrupole moment Q (Stone, IAEA, INDC(NDS)-0833, 2021). A site's number counts its element's sites in the structure's order.", "Spin–orbit coupling is left out, which can move the gradients at and beside At. In our tests it moved some heavy elements' by next to nothing, and Bi's in Bi₂Se₃ by over half.", "We haven't compared a gradient at At1 and At2 with measurement, so the known error doesn't cover it.", "The remaining notes are on the crystal's structure and ground state.", "Nearly all the compounds of At from which the hull is built are copies of like elements' compounds, so a missing competing phase is likelier than usual.", "Spin–orbit coupling, left out unless a result names it, is strong in At. In our r²SCAN tests it raised four astatides' formation energies by 0.2 eV per At atom, lowered KAtF₄'s by as much, and narrowed the astatides' gaps by up to 0.9 eV.", "The gap in r²SCAN+rVV10 is typically 20 to 30% too narrow, by our tests.", "With spin–orbit coupling a gap in r²SCAN+rVV10 is usually too narrow, so it needn't be nearer the real one than the gap without."], "caution": "The crystal's structure or ground state is in some doubt; see the notes after the results.", "structure": {"cell": {"a": 6.776, "b": 8.369, "c": 8.009, "beta": 106.97}, "sites": [["Rb", "2e", 0.2007, 0.25, 0.2945], ["Ge", "2e", 0.48, 0.25, 0.9264], ["At", "2e", 0.848, 0.25, 0.8389], ["At", "4f", 0.304, -0.01, 0.6975]], "relaxed_in": "r²SCAN+rVV10", "starting_structure": "a guess, made by putting other elements into a known structure and scaling its cell"}, "values": {"sites": {"Rb": {"Vzz_1e21_V_per_m2": -1.29, "asymmetry": 0.3, "Vzz_axis": "towards a neighbouring At", "isotope": "87Rb", "quadrupole_coupling_size_MHz": 4.15, "highest_NQR_line_MHz": 2.11}, "Ge": {"Vzz_1e21_V_per_m2": -5.58, "asymmetry": 0.09, "isotope": "73Ge", "quadrupole_coupling_size_MHz": 26.4, "highest_NQR_line_MHz": 4.4}, "At1": {"Vzz_1e21_V_per_m2": 119, "asymmetry": 0.04}, "At2": {"Vzz_1e21_V_per_m2": 83.4, "asymmetry": 0.36}}}, "ground_state": {"method": "r²SCAN+rVV10", "program": "dft", "energy_above_hull_meV_per_atom": 33, "magnetic_order": "none"}, "notes_on_the_results": {"notes": ["The remaining notes are on the crystal's structure and ground state.", "The crystal's relaxation moved far from the starting structure.", "The crystal lies 33 meV per atom above another structure of this formula, one built by analogy with a form of RbSnI₃, in space group Pnma."]}, "run_times": {"this_property": ["r²SCAN+rVV10 single point with electric field gradients (10 atoms, 90 k-points): 24 s on 16 vCPUs (Intel Xeon)."]}}